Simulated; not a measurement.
{"conductor": "TaP (TaAs type)", "space_group": "I4_1md (109)", "shape": "a free-standing wire along [110]", "atoms_in_the_bare_cut's_repeat": "Ta7P7", "nominal_diameter_nm_at_r²SCAN's_lattice": 0.77, "series": ["The wires of TaP (TaAs type) along [110]", "Conductors' bare wires of about 0.8 nm in diameter"], "about": "The ballistic conductance counts the channels that are open along the current, with the atoms at rest. It's the most that this perfect periodic structure could pass, with ideal contacts, and isn't a resistivity: a real line conducts far less once it's longer than a mean free path, and roughness can scatter its surface's states most.", "method": "Plane-wave PAW DFT in VASP, in r²SCAN, PBEsol, RPBE and PBEsol+SOC, at 450 eV, with the datasets P and Ta_pv, about 11 Å of vacuum and no dipole correction. The structure is r²SCAN's, and in PBEsol and RPBE it's scaled evenly to that method's own bulk volume, without being relaxed again. PBEsol+SOC adds spin–orbit coupling to PBEsol's converged potential, without further self-consistency. The self-consistent run, which gives the work function, has a Gaussian smearing of 0.06 eV, and k-points that span 60 Å or more. In its fixed potential we took the bands and their slopes at 49 k-points in r²SCAN, on a mesh that is 3 times as fine near the Fermi level. Our own script then continued each level linearly across its cell of that mesh, found the chemical potential at 300 K, and averaged the number of open channels over the electrons' energies. The bulk's values are calculated likewise, along the same direction, with our tests' finer mesh and shorter step, which may still leave them a few per cent too high. The nominal diameter and cross-section are those of a cylinder that holds the conductor's atoms at the bulk's mean volume for an atom. The excess energy is at 0 K, over as much of the bulk crystal as its atoms make. 1 fΩ m² is 10⁻¹⁵ Ω m², and one quantum is 77.5 µS.", "structure_found_by": "Of the round cuts of about this diameter through the crystal, we took the one that breaks the fewest bonds for its girth and keeps near the formula, by a count of bonds and not by DFT. It keeps r²SCAN's bulk lattice along its axis, in the shortest repeat. PBEsol relaxed all its atoms, both as cut and from a shaken start with no symmetry. The shaken one ended 2.832 eV lower, and r²SCAN then relaxed that. Longer repeats and other packings weren't searched, so it needn't be the lowest form, and a real wire might reconstruct or break up. r²SCAN's relaxation has 0.1 eV of smearing, and k-points that span 40 Å or more. With those it also tried a start with parallel moments and one with mixed signs. No moment of 0.1 μB stayed that lowers the cell by 3 meV, so the final runs start with no spin. r²SCAN was also searched again with its final run's settings, from parallel and mixed moments, and the lowest settled state is taken if it's over 3 meV lower, in that method alone and with no further relaxation.", "tests": "Our sums gave free electrons' exact conductance within 1% in one, two and three dimensions, but they can miscount at a node or a small gap, usually upwards, unless the mesh there is very fine. Several metals' bulk conductances are within about 1% of those that a second code, our DFT code, gave by another method, and CoSi's and CuAl2's within 3%. A finer mesh moved most tested bulks' by at most about 1%. In six wires, of Cu, Ru, Mo, NiAl, CoSi and NbAs, a cutoff of 600 eV, 5 Å more vacuum or denser k-points in the self-consistent run moved r²SCAN's conductance by at most 1.3%, its excess energy by 0.2% and its work function by 0.09 eV (2%). Two other settings matter more. ", "lab_check": "The conductance hasn't been checked against measurements. The work functions missed our check, on 24 clean faces of ten elements, in films of 1.5 nm or more, against Derry, Kern and Worth's recommended values (as arXiv:1902.07811 quotes them). On average r²SCAN's were 0.28 eV (5.9%) off, PBEsol's 0.20 eV (4.2%) and RPBE's 0.41 eV (8.7%), mostly too low, where our mark was 5%. Their changes between faces were 38 to 43% off, against a mark of 35%, though about 89% had the right sign.", "doubts": ["Some of these results are doubtful; see the notes after them."], "results": {"r²SCAN": {"ballistic_conductance_along": {"[110]": {"in_quanta_of_2e2_over_h": 2.38, "per_area_of_the_cross_section_per_fOhm_m2": 0.394, "the_bulk's_per_fOhm_m2": 0.0516, "over_the_bulk's": 7.63, "quanta_with_the_chemical_potential_shifted_by_eV": {"-0.2": 2.4, "-0.1": 2.95, "+0.1": 2.01, "+0.2": 2.18}, "conductivity_over_the_bulk's_if_all_states_had_one_lifetime": 4.86}}, "density_of_states_at_the_chemical_potential_per_eV_and_atom_of_the_conductor": 0.483, "the_bulk's_density_of_states": 0.0328, "work_function_eV": 4.45, "excess_energy_eV_per_atom": 0.96, "excess_energy_per_nominal_surface_J_m2": 1.89}, "PBEsol": {"lengths_scaled_by": 0.994, "ballistic_conductance_along": {"[110]": {"in_quanta_of_2e2_over_h": 2.47, "per_area_of_the_cross_section_per_fOhm_m2": 0.413, "the_bulk's_per_fOhm_m2": 0.0516, "over_the_bulk's": 8.0, "quanta_with_the_chemical_potential_shifted_by_eV": {"-0.2": 2.21, "-0.1": 2.82, "+0.1": 2.01, "+0.2": 2.09}, "conductivity_over_the_bulk's_if_all_states_had_one_lifetime": 4.56}}, "density_of_states_at_the_chemical_potential_per_eV_and_atom_of_the_conductor": 0.589, "the_bulk's_density_of_states": 0.0335, "work_function_eV": 4.48, "excess_energy_eV_per_atom": 1.051, "excess_energy_per_nominal_surface_J_m2": 2.09}, "RPBE": {"lengths_scaled_by": 1.0073, "ballistic_conductance_along": {"[110]": {"in_quanta_of_2e2_over_h": 2.45, "per_area_of_the_cross_section_per_fOhm_m2": 0.399, "the_bulk's_per_fOhm_m2": 0.0509, "over_the_bulk's": 7.83, "quanta_with_the_chemical_potential_shifted_by_eV": {"-0.2": 2.28, "-0.1": 2.92, "+0.1": 2.02, "+0.2": 2.38}, "conductivity_over_the_bulk's_if_all_states_had_one_lifetime": 4.88}}, "density_of_states_at_the_chemical_potential_per_eV_and_atom_of_the_conductor": 0.554, "the_bulk's_density_of_states": 0.036, "work_function_eV": 4.31, "excess_energy_eV_per_atom": 0.822, "excess_energy_per_nominal_surface_J_m2": 1.59}, "PBEsol+SOC": {"lengths_scaled_by": 0.994, "ballistic_conductance_along": {"[110]": {"in_quanta_of_2e2_over_h": 2.39, "per_area_of_the_cross_section_per_fOhm_m2": 0.4, "the_bulk's_per_fOhm_m2": 0.0356, "over_the_bulk's": 11.2, "quanta_with_the_chemical_potential_shifted_by_eV": {"-0.2": 2.28, "-0.1": 2.83, "+0.1": 2.01, "+0.2": 2.11}, "conductivity_over_the_bulk's_if_all_states_had_one_lifetime": 8.58}}, "density_of_states_at_the_chemical_potential_per_eV_and_atom_of_the_conductor": 0.591, "the_bulk's_density_of_states": 0.0335}}, "agreement_on_the_conductance_per_area": {"[110]": {"range_across_methods_as_percent_of_their_mean": 5, "it_is": "above the bulk's in every method"}}, "inside_the_wire": {"about": "In r²SCAN. The shares of the conductance along [110] weigh each state by its projections on the atoms' spheres, which favour d orbitals.", "a_bond_joins_atoms_of_the_ideal_cut_within_A": 3.03, "percent_of_the_bulk's_bonds_lost": 29, "mean_change_in_a_bond's_length_percent": 3.1, "widest_distance_across_between_nuclei_A": 7.1, "percent_of_atoms_that_lost_a_bond": 86, "percent_of_the_conductance_on_those": 90}, "structure_in_r²SCAN": {"repeat_A": [[4.702, 0.0, 0.0]], "currents'_directions": {"[110]": [1.0, 0.0, 0.0]}, "atoms_A": [["Ta", 0.309, 4.178, 8.125], ["P", 2.636, 4.292, 7.365], ["P", 2.664, 6.361, 10.935], ["P", 0.309, 3.47, 10.616], ["Ta", 2.636, 6.413, 8.47], ["Ta", 2.731, 2.022, 7.967], ["P", 0.293, 6.76, 7.823], ["P", 0.423, 1.771, 7.147], ["Ta", 0.322, 5.98, 10.312], ["Ta", 2.667, 3.924, 9.964], ["Ta", 3.949, 5.449, 5.672], ["Ta", 1.467, 3.487, 5.411], ["P", 1.616, 6.021, 5.094], ["P", 3.833, 3.216, 4.601]]}, "notes_on_the_results": {"doubts": ["An atom moved by 1.6 Å from the ideal cut, so this has partly rebuilt itself, and may no longer have the named faces or the crystal's packing."]}, "run_times": ["r²SCAN relaxation of a bulk crystal, in VASP, 2 runs (4 atoms): 54 to 181 s each on 16 vCPUs (AMD EPYC, Intel Xeon).", "r²SCAN bands of a bulk crystal, in VASP (4 atoms): 4,726 s on 32 vCPUs (Intel Xeon).", "PBEsol relaxation of a bulk crystal, in VASP, 2 runs (4 atoms): 17 to 97 s each on 16 vCPUs (AMD EPYC).", "PBEsol bands of a bulk crystal, in VASP (4 atoms): 1,688 s on 32 vCPUs (Intel Xeon).", "RPBE relaxation of a bulk crystal, in VASP, 2 runs (4 atoms): 16 to 93 s each on 16 vCPUs (AMD EPYC, Intel Xeon).", "RPBE bands of a bulk crystal, in VASP (4 atoms): 1,651 s on 32 vCPUs (Intel Xeon).", "PBEsol bands with spin–orbit coupling of a bulk crystal, in VASP (4 atoms): 15,539 s on 32 vCPUs (Intel Xeon).", "PBEsol relaxation of a wire, in VASP, which ended unfinished (14 atoms): 769 s on 32 vCPUs (AMD EPYC).", "PBEsol relaxation of a wire, in VASP, 2 runs (14 atoms): 448 to 512 s each on 32 vCPUs (AMD EPYC).", "r²SCAN relaxation of a wire, in VASP (14 atoms): 342 s on 32 vCPUs (AMD EPYC).", "r²SCAN single point of a wire, in VASP, 4 runs (14 atoms): 259 to 496 s each on 32 vCPUs (AMD EPYC, Intel Xeon).", "r²SCAN bands of a wire, in VASP (14 atoms): 518 s on 32 vCPUs (Intel Xeon).", "r²SCAN single point of a bulk crystal, in VASP (4 atoms): 210 s on 16 vCPUs (Intel Xeon).", "PBEsol bands of a wire, in VASP (14 atoms): 503 s on 32 vCPUs (AMD EPYC).", "PBEsol single point of a bulk crystal, in VASP (4 atoms): 154 s on 16 vCPUs (Intel Xeon).", "RPBE bands of a wire, in VASP (14 atoms): 506 s on 32 vCPUs (AMD EPYC).", "RPBE single point of a bulk crystal, in VASP (4 atoms): 152 s on 16 vCPUs (AMD EPYC).", "PBEsol bands with spin–orbit coupling of a wire, in VASP (14 atoms): 1,406 s on 32 vCPUs (Intel Xeon)."]}